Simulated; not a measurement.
{"formula": "ZrIrCu2", "space_group": "I4/mmm", "property": "plasma frequency and Fermi velocity", "method": {"name": "r²SCAN", "program": "The DFT code and BoltzTraP2 26.3.1", "known_error": "In our tests on 28 metals, its plasma frequencies missed the measured ones by 13% in the median and were mostly too high, most of all in the magnets Fe and FeSn, at 1.7 and 2.6 times the measured."}, "notes": ["BoltzTraP2 interpolated the bands from 301 irreducible k-points. The sums over the Fermi surface are at 300 K, without spin–orbit coupling. The plasma frequency is Drude's, unscreened. All electrons are taken to have one mean free path λ, which isn't calculated. Correlations that make electrons heavier are left out."], "values": {"plasma_frequency_eV": 4.81, "rms_fermi_velocity_1e5_m_per_s": 6.42, "resistivity_times_mean_free_path_1e-16_ohm_m2": 15.2, "lowest_plasma_frequency_eV": 3.91, "highest_plasma_frequency_eV": 5.21, "resistivity_times_mean_free_path_along_best_axis_1e-16_ohm_m2": 12.9, "resistivity_times_mean_free_path_along_worst_axis_1e-16_ohm_m2": 23.2}, "structure": {"cell": {"a": 3.801, "c": 8.067}, "sites": [["Zr", "2a", 0, 0, 0], ["Ir", "2b", 0, 0, 0.5], ["Cu", "4d", 0, 0.5, 0.25]], "relaxed_in": "r²SCAN", "starting_structure": "a calculated one from the Alexandria database"}, "ground_state": {"method": "r²SCAN", "program": "dft", "energy_above_hull_meV_per_atom": 55, "magnetic_order": "none"}, "notes_on_the_results": {"notes": ["The plasma frequency is 5.21 eV in the ab plane and 3.91 along c, with a root mean square of 4.81. On their own k-mesh, these sums have 0.31 states per eV and atom at the Fermi level.", "The resistivity times λ is 12.9 × 10⁻¹⁶ Ω m² in the ab plane and 23.2 along c, with a harmonic mean of 15.2."]}, "run_times": {"this_property": ["r²SCAN single point with band energies, 3 runs (4 atoms, 800 k-points): from 9 s (bands at 114 k-points) to 16 s (bands at 320 k-points) on 4 vCPUs (AMD EPYC), summing to 38 s.", "BoltzTraP2, band interpolation and Boltzmann transport, 2 runs (4 atoms, 3 bands): 9 s (114 irreducible k-points) and 11 s (301 irreducible k-points) on 4 vCPUs (AMD EPYC).", "Together these used 3.9 vCPU-minutes."]}}